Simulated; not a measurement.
{"defect": "As in place of Si", "place": "2.0 Å into the Si from interface 1, the (001) interface of Si₀.₇₅Ge₀.₂₅ under Si", "stack": "Si₀.₇₅Ge₀.₂₅ on Si(001)", "series": ["an impurity on one Si site of Si (at atom Si140) in a stack of Si₀.₇₅Ge₀.₂₅ on Si(001), by its element"], "model": "The clean cell has 240 atoms and is 12.2 × 12.2 Å in the plane. It repeats 17 Å of Si₀.₇₅Ge₀.₂₅ and 16 Å of Si, with no vacuum. The cell is a coherent (001) superlattice of 17 Å of Si₀.₇₅Ge₀.₂₅ and 16 Å of Si, with Si's r²SCAN lattice constant in the plane (a = 5.444 Å). The Si₀.₇₅Ge₀.₂₅ is compressed by 0.9%. The alloy is quasi-random, with nearly its mean composition in each plane, and its band edges are those of a small cell that was chosen to match larger random ones'. It was built from the ideal lattices, and r²SCAN relaxed its atoms and, with the alloy ordered, its period.", "method": "Plane-wave PAW DFT in our DFT code, with waves that fade out about a cutoff of 510 eV and end at 561, the one k-point (¼, ¼, ¼) and 0.01 eV of Gaussian smearing. The meta-GGA r²SCAN and the screened hybrid HSE06 each relaxed all the atoms, at a fixed lattice. The learned potential PET-MAD, which knows no charge, relaxed 46 starts near this site and proposed 10 forms. Rough neutral single points, and then the relaxed states' orbitals, suggested which charges could be stable with the Fermi level between about -0.3 and 1.1 eV on HSE06's scale below. No charge past ±4 was tried, nor past ±2 in a cell that differs from the clean one only by an O atom or an added H. r²SCAN relaxed the likeliest forms, and some that were built by rule, with the charge +1, 0 or −1. In each charge that it held, it also relaxed any new form among the lowest two that another learned potential found from those forms and 32 or more distortions. That search had two rounds, whose starts and forms are counted together, repeats included. The second had more and other distortions, and handed up to twice as many forms to r²SCAN. HSE06 relaxed the lowest of them and further starts, with the charge +1 or 0. Each charge's lowest state was then solved again, in every functional, with a free spin and a search for lower electronic states. A charge counts only if it stays at the defect. Its periodic images are removed by this study's own solution of Komsa and Pasquarello's model, with a Gaussian charge and a fitted dipole between layers of calculated permittivity, lined up at the far atoms. As a check, HSE06 relaxed each state again in a cell of twice the area, without that search. A layer's band edges are calculated apart, in the same functional on a k-mesh, and lined up by the potential at its inner atoms. They are the bulk material's, and lack a thin layer's confinement, though a monolayer's are those of the lone sheet. A crystal's have r²SCAN's shift from spin–orbit coupling, which nothing else has, and a glass's lie in the tails of its bands. No energy has vibrations or temperature.", "known_errors": "Against 10 measured levels of dangling bonds at Si and SiC under SiO₂, HSE06 was 0.58 eV off on average (28% of the gap). That failed our check, as it did no better between like cases than predicting no change. On Si its +1/0 levels were on average 0.31 eV too low (28%), and its 0/−1 levels 0.13 eV too high (12%). On SiC those of a C adatom over a second-layer C, which may not be the measured centre, were 2.01 eV too high (62%). Against 46 measured levels of main-group defects in bulk crystals, placed in the middle of such stacks' channels, HSE06 gave a value for 43, and was 0.13 eV off on average (7% of the gap). That missed our marks, but beat predicting no change between like cases. Against 24 measured levels of transition metals placed likewise, HSE06 was 0.18 eV off on average (13% of the gap). That passed our check. Against 7 measured valence offsets of heterojunctions, HSE06 was 0.12 eV off on average (23% of their size). That missed our marks, but beat predicting no change between like cases. HSE06's isotropic hyperfine couplings were a median of 22% from 9 measured ones. That missed our marks, but beat predicting no change between like cases. This stack's HSE06 barrier for holes from Si₀.₇₅Ge₀.₂₅ into Si, as a mean over its interfaces, is 0.04 eV (21%) over the median of 4 laboratories' measurements. A 4×4 k-mesh moved r²SCAN's formation energies of seven defects by up to 0.03 eV (about 1%) in a stack on Si that is 12 Å wide, and a Si vacancy's by 0.18 eV (about 5%) in one of 11 Å. The search for forms had one round unless the method says two, and it can miss a lower one, above all in a glass. After one round, a harder search put some charge over 0.1 eV lower in r²SCAN in 18 of 70 random defects, by 0.55 eV on average (19% of those formation energies) and up to 1.3. After two, a third round did so in 8 of 50 others, by 0.47 eV on average (23% of those formation energies) and up to 1.0. A state with fewer than two unpaired electrons had our DFT code's light search for lower electronic states, and its standard one lowered none of 180 such states. In 139 defects, VASP's r²SCAN levels on the same structures differed by 0.02 eV on average (0.8% of the first layer's HSE06 gap).", "notes": ["None of the other charges that were tried gave HSE06 a deep level in that range. This cell can't show a shallow level."], "conventions": "Edges, levels and orbitals count from each functional's own valence edge of Si₀.₇₅Ge₀.₂₅, where that layer comes nearest to the defect. A formation energy has the Fermi level there, and exchanges atoms with grey As and Si. A solid element has its r²SCAN structure, with rVV10 for As, a dense k-mesh, and no spin unless it's Cr, Mn, Fe, Co or Ni. Atoms keep their numbers in the clean stack. The near atoms' places count from the defect's centre, with z across the layers. Each is at its periodic image nearest that, so a bond may cross the cell's edge. An IAO charge is an atom's charge in our DFT code's intrinsic atomic orbitals.", "the_site_in_the_clean_stack_in_HSE06": {"atoms": [{"atom": "Si140", "bonds_angstrom": ["Si 2.354", "Si 2.355", "Si 2.359", "Si 2.362"], "bond_angles_degrees": [108.4, 109.5, 109.5, 109.5, 109.8, 110.1], "iao_charge": 0.0}]}, "band_edges_eV": {"HSE06": {"Si₀.₇₅Ge₀.₂₅": {"valence": 0.0, "conduction": 0.91}, "Si": {"valence": -0.26, "conduction": 0.86}}, "HISS": {"Si₀.₇₅Ge₀.₂₅": {"valence": 0.0, "conduction": 1.17}, "Si": {"valence": -0.28, "conduction": 1.12}}, "TASK": {"Si₀.₇₅Ge₀.₂₅": {"valence": 0.0, "conduction": 0.83}, "Si": {"valence": -0.25, "conduction": 0.75}}, "r²SCAN": {"Si₀.₇₅Ge₀.₂₅": {"valence": 0.0, "conduction": 0.57}, "Si": {"valence": -0.24, "conduction": 0.52}}, "G₀W₀ from HSE06, in the bulk crystal, on HSE06's scale, with no like correction to the defect's levels": {"known_error": "G₀W₀'s edges aren't shown to be better than the hybrids'. It has no vertex terms or vibrations, its gap of Si is 1.41 eV, or 26% over the 1.12 measured at room temperature, and a start from r²SCAN made seven crystals' gaps 6 to 15% narrower.", "Si₀.₇₅Ge₀.₂₅": {"valence": -0.55, "conduction": 0.62}, "Si": {"valence": -0.81, "conduction": 0.6}}}, "lowest held charges as the Fermi level rises through the gap of Si₀.₇₅Ge₀.₂₅": {"HSE06": ["+1"], "HISS": ["+1"], "TASK": ["+1"], "r²SCAN": ["+1"]}, "charge_states": [{"charge": "+1", "formation_energy_eV": {"HSE06": -0.23, "HISS": -0.47, "r²SCAN": 0.01}, "in_HSE06": {"net_spin_moment_mu_B": 0, "atoms": [{"atom": "As241", "bonds_angstrom": {"Si150": 2.418, "Si130": 2.418, "Si145": 2.423, "Si125": 2.427}, "bond_angles_degrees": [108.6, 109.4, 109.5, 109.5, 109.8, 110.1], "iao_charge": 0.02}], "new_bonds_angstrom": {"Si125–As241": 2.43, "Si130–As241": 2.42, "Si145–As241": 2.42, "Si150–As241": 2.42}, "largest_move_of_a_host_atom_angstrom": {"within 5 Å": 0.07, "beyond": 0.01}, "included_correction_for_periodic_images_eV": 0.05, "near_atoms_angstrom": {"As241": [0.0, 0.0, 0.0], "Si150": [1.87, 0.62, 1.4], "Si130": [0.66, -1.88, -1.37], "Si145": [-1.88, -0.63, 1.4], "Si125": [-0.63, 1.88, -1.4], "Si133": [3.65, 1.21, -0.02], "Si131": [-1.23, 3.65, 0.03], "Si116": [1.23, 2.41, -2.75], "Si156": [1.2, 2.44, 2.74], "Si152": [2.43, -1.24, 2.74], "Si155": [-2.44, 1.22, 2.74], "Si135": [-3.67, -1.23, -0.02], "Ge120": [-1.22, -2.46, -2.73], "Si160": [-1.21, -2.46, 2.74], "Si132": [1.23, -3.67, 0.04], "Si112": [2.45, -1.23, -2.75], "Si115": [-2.47, 1.23, -2.73]}}, "change of HSE06's formation energy in a cell of twice the area, eV": 0.0}], "charges_tried_and_not_held": {"HSE06": {"0": "an electron lay in the stack's own empty states, wholly or in part"}, "r²SCAN": {"0": "an electron lay in the stack's own empty states, wholly or in part", "−1": "an electron lay in the stack's own empty states, wholly or in part"}}, "agreement_of_the_functionals": {"formation_energies_of_one_sign": "0 of 1"}, "run_times": ["r²SCAN relaxation in our DFT code (240 atoms): 38 s on 16 vCPUs (AMD EPYC).", "search of the defect's forms with the learned potential PET-MAD, 2 runs (240 atoms): 150 to 167 s each on 16 vCPUs (Intel Xeon).", "r²SCAN single point with a search for lower states in our DFT code (240 atoms): 121 s on 16 vCPUs (AMD EPYC).", "r²SCAN rough single points on the proposed forms in our DFT code, 2 runs (240 atoms): 36 to 133 s each on 16 vCPUs (AMD EPYC 9755, Intel Xeon 6975P-C).", "r²SCAN relaxation in our DFT code, 12 runs (240 atoms): 9 to 18 s each on one H100.", "relaxations with a learned potential, and not DFT, 2 runs (240 atoms): 4 to 9 s each on one shared H100.", "r²SCAN single point with a search for lower states in our DFT code (240 atoms): 12 s on one H100.", "HSE06 relaxation in our DFT code, 2 runs (240 to 480 atoms): 15 to 34 s each on one H200.", "HSE06 single point with a search for lower states in our DFT code (240 atoms): 36 s on one H200.", "HSE06 relaxation in our DFT code, 3 runs (240 to 480 atoms): 15 to 33 s each on one H100.", "HSE06 single point with a search for lower states in our DFT code (240 atoms): 36 s on one H100.", "HISS single point with a search for lower states in our DFT code (240 atoms): 49 s on one H100.", "HISS single point with a search for lower states in our DFT code (240 atoms): 59 s on one H200.", "TASK single point with a search for lower states in our DFT code (240 atoms): 12 s on one H100.", "TASK single point with a search for lower states in our DFT code (240 atoms): 140 s on 16 vCPUs (AMD EPYC)."]}